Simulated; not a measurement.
{"formula": "MgHf2In", "space_group": "P4/mmm", "property": "Bader charges", "method": {"name": "r²SCAN, with Bader's analysis of the density", "program": "our DFT code", "known_error": "In our tests on over 100 crystals, our DFT code's and VASP's mean charges of an element differed by 0.01 e in the median, and by about 0.3 e at most, in perchlorates, where our DFT code's match a calculation with all the electrons."}, "notes": ["A Bader charge is not an oxidation state: in a salt it's usually smaller, and in an alloy it also counts how the atoms share the space.", "Our own script averages the atoms' charges, and gives any maximum of the density on a bond between two like atoms of a non-metal or metalloid to those atoms.", "Electrons between the atoms, as in an electride, count as an atom's unless the density has a maximum there.", "The values leave out spin–orbit coupling."], "structure": {"cell": {"a": 4.355, "c": 4.477}, "sites": [["Mg", "1a", 0, 0, 0], ["Hf", "2e", 0, 0.5, 0.5], ["In", "1c", 0.5, 0.5, 0]], "relaxed_in": "r²SCAN", "starting_structure": "a calculated one from the Alexandria database"}, "values": {"mean_charges_e": {"Mg": 1.47, "Hf": 0.12, "In": -1.71}, "mean_basin_volumes_Å3": {"Mg": 6.4, "Hf": 23.6, "In": 31.4}}, "ground_state": {"method": "r²SCAN", "program": "our DFT code", "energy_above_hull_meV_per_atom": 64, "magnetic_order": "none"}, "run_times": {"this_property": ["Our DFT code, r²SCAN single point with Bader charges (4 atoms, 2,420 k-points): 20 s on 4 vCPUs (AMD EPYC)."]}}